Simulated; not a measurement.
{"formula": "MnSn2F6", "space_group": "C2/c", "property": "magnetic ground state among collinear orders", "method": {"name": "r²SCAN+U+rVV10 (U = 1.7 eV on Mn)", "program": "dft", "known_error": "On oxides and halides with a U in our tests, it told rightly whether a magnet has a net moment or is an antiferromagnet in 158 of 184, missed measured ordered moments by 0.3 μB on average, and gave an order to 10 of 11 that really have none. Its competing phases and elements may have used any of our builds. Put on one zero, their energies agreed within 0.13 meV per atom in nine of ten, but about one magnetic run in fifty ended in another state."}, "notes": ["The moments are spins alone, and a site's is that within a sphere whose radius is about 0.4 of its atom's shortest bond.", "A label such as F2 counts that element's sites, in the structure's order.", "The values with spin–orbit coupling rest on a further run, with no atom moved and the spins started along c. All the others leave it out.", "In our tests on five chlorides and bromides, the gap in r²SCAN with a U was up to 1.5 eV too narrow. We have tested no fluoride, whose gap may be several eV too narrow."], "caution": "Some of these results are doubtful; see the notes after them.", "values": {"magnetic_order": "ferromagnetic", "kind_of_order_is_decided_in_this_method": false, "net_moment_μB_per_formula_unit": 5.0, "magnetisation_T": 0.37, "site_moments_μB": {"Mn": 4.18, "F2": 0.03, "F3": 0.04}, "with_spin_orbit": {"sizes_of_spin_moments_μB": {"Mn": 4.18}, "net_spin_moment_μB_per_formula_unit": 5.0}, "without_it_on_the_same_k_points": {"sizes_of_spin_moments_μB": {"Mn": 4.18}, "net_spin_moment_μB_per_formula_unit": 5.0}, "list_of_orders": [{"order": "spins opposed in none of the Mn–Mn pairs at 3.45 Å and all at 6.55 Å", "energy_meV_per_magnetic_atom": -0.2}, {"order": "spins opposed in none of the Mn–Mn pairs at 3.45 Å and half at 6.55 Å", "energy_meV_per_magnetic_atom": -0.1}, {"order": "spins opposed in half of the Mn–Mn pairs at 3.45 Å and none at 6.55 Å", "energy_meV_per_magnetic_atom": 0.0}, {"order": "parallel spins", "energy_meV_per_magnetic_atom": 0}, {"order": "spins opposed in all of the Mn–Mn pairs at 3.45 Å and all at 6.55 Å", "energy_meV_per_magnetic_atom": 0.4}]}, "structure": {"cell": {"a": 9.199, "b": 13.204, "c": 5.283, "beta": 100.57}, "sites": [["Mn", "4e", 0, 0.0842, 0.25], ["Sn", "8f", 0.1829, 0.3986, 0.0384], ["F", "8f", 0.1206, 0.4336, 0.6398], ["F", "8f", 0.1267, 0.1794, 0.0767], ["F", "8f", 0.1441, 0.0172, 0.5661]], "relaxed_in": "r²SCAN+U+rVV10 (U = 1.7 eV on Mn)", "starting_structure": "a calculated one from the Alexandria database"}, "ground_state": {"method": "r²SCAN+U+rVV10", "program": "dft", "energy_above_hull_meV_per_atom": 87}, "notes_on_the_results": {"notes": ["By their coarse meshes of k-points, the list's energies can be several meV off.", "The lowest orders that were compared lie within 1 meV per magnetic atom of each other, so in this method the crystal would order only below about 10 K, if at all, unless other pairs of spins couple more strongly.", "The magnetic order is undecided, since the lowest states are too close to rank with confidence. One of them has opposed spins and no net moment, and the values are for another.", "No state is clearly lower than this one, of those found from nine collinear starts. The list's distances and energies, per Mn, are from rougher runs with fewer k-points, on the structure relaxed from parallel spins. With the full k-points, and relaxed only where that promised a gain, the best other state lies 0.2 meV per Mn lower. That is so slight that parallel spins are shown by convention. The gap depends on the order: in r²SCAN+U+rVV10 and on the same k-points, another state, with opposed spins and no net moment, has a gap that is 0.15 eV wider. In the rougher runs, an opposed order at +0.5 meV per Mn has a gap in r²SCAN+U+rVV10 that is 0.26 eV wider than parallel spins'. The list leaves out further states, from 0.0 up."]}}